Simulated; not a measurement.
{"formula": "VTe4", "space_group": "P4/mcc", "property": "surface energy and band edges", "of": {"face": "(1 0 1)", "termination": "Te, with Te at 0.20 Å and V at 0.52 Å beneath it as cut"}, "method": {"name": "r²SCAN+rVV10 on a slab, with HSE06 for the band edges that are marked so", "program": "dft", "known_error": "Magnets with a gap are untested, and on ten faces of other crystals ionisation energies were on average 0.8 eV too low in r²SCAN and 0.4 eV off in HSE06, and up to 1.7 and 1.1 too low."}, "notes": ["Those differ slightly, which adds to the error of any difference between the runs, and can by itself fail a check.", "The slab was started in the crystal's magnetic order, and no other was tried at the face.", "The band edges are the crystal's own, and leave out the face's states in the gap.", "The moments are sizes, for each element's outermost atoms, however deep those lie. Each is within a sphere whose radius is about 0.4 of its atom's shortest bond, so a change in that bond at the face changes the value by that alone.", "The cut breaks 6.5 Te–Te (2.95 to 3.14 Å) and 6.5 V–Te (2.85 Å) bonds per nm², for the two new faces together.", "The slab's atoms weren't shaken in DFT, so any distortion that orders the orbitals at the face may have been missed. In our tests with a U on six faces whose ions have a choice of orbitals, shaking lowered two surface energies, by 12 and 23%.", "The slab is bare and stoichiometric. A learned potential (PET-OMat) chose its cut and starting positions, from which r²SCAN+rVV10 relaxed it, with its middle held. A reconstruction may have been missed.", "The values leave out spin–orbit coupling.", "The remaining notes are on the crystal's structure and ground state.", "r²SCAN+rVV10 can choose the wrong magnetic order, or give one to a crystal that really has none."], "caution": "Some of these results are doubtful; see the notes after them.", "values": {"surface_energy_J_per_m2": 0.37, "ionisation_energy_eV": 5.01, "electron_affinity_eV": 4.76, "ionisation_energy_hse06_eV": 5.07, "electron_affinity_hse06_eV": 4.82, "gap_at_face_eV": 0.14, "filled_surface_states_above_valence_top_eV": 0.11, "tensile_surface_stress_averaged_over_directions_N_per_m": 0.3, "outer_atoms_move_out_from_slab_middle_A": {"Te": 0.7}, "moment_within_spheres_of_topmost_atoms_μB": {"V": 1.43}, "their_moment_within_spheres_in_the_crystal_μB": {"V": 1.83}}, "structure": {"cell": {"a": 6.391, "c": 7.184}, "sites": [["V", "2a", 0, 0, 0.25], ["Te", "8m", 0.1408, 0.3173, 0]], "relaxed_in": "r²SCAN+rVV10", "starting_structure": "a calculated one, made by putting other elements into a structure from the Materials Project or the Crystallography Open Database and relaxing it with the learned potential PET-OMat", "slab": {"atoms": 100, "thickness_A": 23.9, "surface_cell": {"a": 11.55, "b": 11.55, "gamma": 67.2}}}, "ground_state": {"method": "r²SCAN+rVV10", "program": "dft", "energy_above_hull_meV_per_atom": 86, "magnetic_order": "antiferromagnetic"}, "notes_on_the_results": {"notes": ["Relaxing moves Te atoms by up to 1.3 Å, so the values are of a face that has rearranged, and may no longer end as it was cut.", "The remaining notes are on the crystal's structure and ground state.", "Learned potentials relaxed some other structures of this formula and put them higher, and DFT didn't calculate them, so one may still be lower.", "Calculated moments can open a gap as narrow as this crystal's in one that is really a metal, as r²SCAN's do in TaSe₂, though a real gap may also be wider."]}, "run_times": {"this_property": ["The learned potential PET-OMat, first guess at the structure, which DFT may not use (20 atoms): 8 s on 4 vCPUs (AMD EPYC).", "The learned potential PET-OMat, screening and relaxations of candidate slabs, 4 runs: from 57 s (at most 96 atoms, 1 face) to 4.6 min (at most 96 atoms, 11 faces) on 16 vCPUs (AMD EPYC), summing to 8.2 min.", "r²SCAN+rVV10 relaxation in a fixed cell, 7 runs (spin-polarised, cell with vacuum): from 70 s (40 atoms, 8 k-points, 8 steps) to 3.9 min (100 atoms, 4 k-points, 6 steps) on 16 vCPUs (AMD EPYC), summing to 15 min.", "r²SCAN+rVV10 single point, 12 runs (spin-polarised): from 13 s (20 atoms, 4×4×4 k-mesh) to 4.8 min (100 atoms, 9 k-points, cell with vacuum) on 16 vCPUs (AMD EPYC), summing to 19 min.", "r²SCAN+rVV10 single point with band energies, 5 runs (spin-polarised): from 9 s (20 atoms, 3×3×3 k-mesh, bands at 1 k-point) to 9.4 min (100 atoms, 9 k-points, bands at 14 k-points, cell with vacuum) on 16 vCPUs (AMD EPYC), summing to 17 min.", "HSE06 single point with band energies, 3 runs (20 atoms, 3×3×3 k-mesh, spin-polarised): from 51 s (bands at 5 k-points) to 3.0 min (bands at 26 k-points) on 32 vCPUs (AMD EPYC), summing to 6.3 min.", "PBEsol+U single point, 6 runs (20 atoms, 4 k-points, spin-polarised): 6 to 18 s each on 4 vCPUs, summing to 61 s.", "PBEsol+U search for the lowest filling of the orbitals (20 atoms, 4 k-points, spin-polarised, light settings): 42 s on 4 vCPUs (Intel Xeon 6975P-C).", "HSE06 single point with band energies (20 atoms, 3×3×3 k-mesh, bands at 5 k-points, spin-polarised): 7.0 min on 32 vCPUs (AMD EPYC).", "HSE06 single point, 3 runs (spin-polarised, cell with vacuum): from 6.8 min (40 atoms, 6 k-points) to 12 min (60 atoms, 4 k-points) on 16 vCPUs (AMD EPYC), summing to 30 min.", "Together these used 31 vCPU-hours.", "These runs were for 3 cuts of its faces together."]}}